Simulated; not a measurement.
{"formula": "Ba3Au4Zn2Al2", "space_group": "P-3m1", "property": "optical response and colour of a metal", "method": {"name": "r²SCAN", "program": "dft", "known_error": "In our tests on 21 metals, its reflectance near 633 nm missed the measured one by 4 percentage points in the median, but by 19 to 28 in copper, TiN and AuAl₂, and in an earlier test by 38 in VN."}, "notes": ["The spectrum is that of independent particles, without local fields or spin–orbit coupling. The free electrons' damping isn't calculated, but taken as 0.1 eV. The transitions between bands are smeared by 0.1 eV, and their lifetimes, which would smooth peaks and dips, are left out.", "A reflectance is a flat surface's at normal incidence, and the colour is that of its mirror reflection in daylight. They and ε are means over polarisations. The film is free-standing and has that mean ε, and the sunlight is AM1.5G. The sphere is far smaller than the wavelength, and a value for a range is a mean over photon energy. The dip is the lowest clear local minimum from 390 to 750 nm, and its place is only rough.", "r²SCAN puts the filled d bands of Au too high, so any transitions from them begin too low, in a true metal by some tenths of an eV.", "The lowest plasmon is taken as the first energy at which ε₁ rises through zero with an ε₂ under 2, or under 5 if that zero is sharp. The strongest peak of energy loss can lie far higher."], "structure": {"cell": {"a": 4.545, "c": 16.644}, "sites": [["Ba", "1a", 0, 0, 0], ["Ba", "2c", 0, 0, 0.2808], ["Au", "2d", "1/3", "2/3", 0.137], ["Au", "2d", "1/3", "2/3", 0.5886], ["Zn", "2d", "1/3", "2/3", 0.8607], ["Al", "2d", "1/3", "2/3", 0.4381]], "relaxed_in": "r²SCAN", "starting_structure": "a calculated one from the Alexandria database"}, "values": {"unscreened_plasma_energy_of_free_electrons_eV": 3.76, "least_unscreened_plasma_energy_over_polarisations_eV": 2.43, "polarisation_of_plasmon_and_onset": "across c", "lowest_plasmon_eV": 7.92, "interband_onset_eV": null, "reflectance_percent": {"450 nm": 52, "550 nm": 57, "633 nm": 60, "650 nm": 60}, "permittivity_at_633_nm": {"ε1": -6.8, "ε2": 13}, "dip_in_reflectance": {"wavelength_nm": 480, "reflectance_percent": 52}, "interband_ε2": {"0.5 eV": 72, "0.75 eV": 38, "1 eV": 29, "1.25 eV": 18, "1.5 eV": 18, "2 eV": 13, "3 eV": 8.0, "5 eV": 5.5}, "plasmonic_quality_−ε1/ε2_at_633_nm": 0.51, "colour_CIELAB": {"L*": 80, "a*": 1, "b*": 3, "C*": 4}, "sunlight_absorbed_by_an_opaque_piece_percent": 38, "daylight_through_a_10_nm_film_percent": 35, "width_of_hyperbolic_range_eV": 0.0, "absorption_of_a_small_sphere_in_water_um2_per_um3": {"400 to 700 nm": 25, "700 to 1350 nm": 6.7}, "mean_interband_ε2_from_800_to_2500_nm": 31}, "ground_state": {"method": "r²SCAN", "program": "dft", "energy_above_hull_meV_per_atom": 92, "magnetic_order": "none"}, "notes_on_the_results": {"notes": ["The free electrons' plasma energy is 3.76 eV (4.3 across c and 2.4 along c). The plasmon is given for light polarised across c, where the crystal conducts best. That polarisation's ε₁ first rises through zero at 4.44 eV, but with an ε₂ of 3.1 that is too damped to count as a plasmon. With such a loss a zero counts only if its width is under a fifth of its energy, and this one's width is 1.10 eV. The lowest zero that is sharp, or has little loss, is the plasmon at 7.92 eV. By axis, the lowest plasmons are: 7.92 eV (a zero at 4.44 eV is too damped) across c and none under 8 eV (a zero at 1.50 eV is too damped) along c.", "Up to 8 eV, the mean ε₂ of the transitions between bands has a local peak of 5.5 at 5.0 eV. For light polarised across c, the ε₂ of the transitions between bands is already over 1 at 0.3 eV, the lowest energy that is looked at, so no onset is given. A clear window, in which it stays under 1 just above the plasmon, is looked for only where the plasmon lies under 5 eV.", "At 633 nm, depending on the polarisation, it reflects 61% across c and 57% along c, a contrast of 4 points.", "Between 0.5 and 5 eV, a small sphere of it in water absorbs with its most prominent peak at 3.57 eV, where its cross-section for each volume is 109 μm² per μm³ and ε is −3.1 + 3.2i for the polarisation that absorbs most. The sphere's plasmon needs ε₁ near −3.5 and a small ε₂.", "From 3.86 eV to 4.44 eV, ε₁ is negative for one polarisation and positive for another, and that is the widest of several such stretches. But to count as hyperbolic it has to be larger in size than ε₂ in both, and no such range is 0.05 eV wide. Within that stretch it comes nearest at 4.08 eV, where ε is −1.3 + 3.7i across c and 1.2 + 3.4i along c."]}, "run_times": {"this_property": ["r²SCAN single point with independent-particle optics (11 atoms, 225 k-points, 166 bands, k·p interpolation between the k-points): 1.7 min on 4 vCPUs (AMD EPYC)."]}}